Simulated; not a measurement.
{"formula": "Ag3Hf3S8", "space_group": "R-3m", "property": "optical response and colour of a metal", "method": {"name": "r²SCAN", "program": "dft", "known_error": "In our tests on 21 metals, its reflectance near 633 nm missed the measured one by 4 percentage points in the median, but by 19 to 28 in copper, TiN and AuAl₂, and in an earlier test by 38 in VN."}, "notes": ["The spectrum is that of independent particles, without local fields or spin–orbit coupling. The free electrons' damping isn't calculated, but taken as 0.1 eV. The transitions between bands are smeared by 0.1 eV, and their lifetimes, which would smooth peaks and dips, are left out.", "A reflectance is a flat surface's at normal incidence, and the colour is that of its mirror reflection in daylight. They and ε are means over polarisations. The film is free-standing and has that mean ε, and the sunlight is AM1.5G. The sphere is far smaller than the wavelength, and a value for a range is a mean over photon energy.", "r²SCAN puts the filled d bands of Ag too high, so any transitions from them begin too low, in a true metal by some tenths of an eV.", "The lowest plasmon is taken as the first energy at which ε₁ rises through zero with an ε₂ under 2, or under 5 if that zero is sharp. The strongest peak of energy loss can lie far higher."], "values": {"unscreened_plasma_energy_of_free_electrons_eV": 1.66, "least_unscreened_plasma_energy_over_polarisations_eV": 1.5, "polarisation_of_plasmon_and_onset": "along c", "lowest_plasmon_eV": 0.83, "interband_onset_eV": null, "width_of_clear_window_above_plasmon_eV": 0.0, "reflectance_percent": {"450 nm": 34, "550 nm": 28, "633 nm": 26, "650 nm": 26}, "permittivity_at_633_nm": {"ε1": 8.2, "ε2": 3.6}, "interband_ε2": {"0.5 eV": 8.7, "0.75 eV": 2.5, "1 eV": 2.3, "1.25 eV": 2.6, "1.5 eV": 2.2, "2 eV": 3.5, "3 eV": 10, "5 eV": 5.0}, "colour_CIELAB": {"L*": 59, "a*": 1, "b*": -8, "C*": 8}, "sunlight_absorbed_by_an_opaque_piece_percent": 73, "daylight_through_a_10_nm_film_percent": 61, "width_of_hyperbolic_range_eV": 0.0, "absorption_of_a_small_sphere_in_water_um2_per_um3": {"400 to 700 nm": 7.3, "700 to 1350 nm": 3.2}, "mean_interband_ε2_from_800_to_2500_nm": 2.9}, "structure": {"cell": {"a": 7.521, "c": 18.87}, "sites": [["Ag", "3a", 0, 0, 0], ["Ag", "6c", 0, 0, 0.3774], ["Hf", "9d", 0.5, 0, 0.5], ["S", "6c", 0, 0, 0.2421], ["S", "18h", 0.1553, 0.8447, 0.0917]], "relaxed_in": "r²SCAN", "starting_structure": "a calculated one from the Alexandria database"}, "ground_state": {"method": "r²SCAN", "program": "dft", "energy_above_hull_meV_per_atom": 33, "magnetic_order": "none"}, "notes_on_the_results": {"notes": ["The free electrons' plasma energy is 1.66 eV (1.5 across c and 1.9 along c). The plasmon is given for light polarised along c, where the crystal conducts best. With the transitions between bands, the lowest plasmon lies at 0.83 eV, where that polarisation's ε₁ rises through zero and ε₂, with the free electrons' part, is 1.7. By axis, the lowest plasmons are: none under 8 eV (a zero at 0.61 eV is too damped) across c and 0.83 eV along c.", "Up to 8 eV, the mean ε₂ of the transitions between bands has local peaks of 10 at 3.1 eV and 7.7 at 7.1 eV. For light polarised along c, the ε₂ of the transitions between bands is already over 1 at 0.3 eV, the lowest energy that is looked at, so no onset is given. It is over 1 at the plasmon, so no clear window, in which it would stay under 1, opens there.", "Between 0.5 and 5 eV, a small sphere of it in water absorbs with its most prominent peak at 0.73 eV, where its cross-section for each volume is 12 μm² per μm³ and ε is −3.1 + 2.8i for the polarisation that absorbs most. By 5 eV that cross-section has risen further, to 29. The sphere's plasmon needs ε₁ near −3.5 and a small ε₂.", "From 7.42 eV to 8 eV, the highest that is looked at, ε₁ is negative for one polarisation and positive for another, and that is the widest of several such stretches. But to count as hyperbolic it has to be larger in size than ε₂ in both, and no such range is 0.05 eV wide. Within that stretch it comes nearest at 7.84 eV, where ε is 0.44 + 4.8i across c and −0.49 + 5.4i along c."]}, "run_times": {"this_property": ["r²SCAN single point with independent-particle optics (14 atoms, 6×6×6 k-mesh, 194 bands, k·p interpolation between the k-points): 2.8 min on 4 vCPUs (Intel Xeon)."]}}